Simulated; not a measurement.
{"step": "Cu(CH3C(O)CHC(CH2)O)* → Cu* + CH3C(O)CHC(CH2)O*", "face": "θ-CuAl₂(001)", "about": "Part of a network of reactions for the thermal atomic layer deposition of CuAl2 on itself. The slab was cut from the crystal at rev-vdW-DF2's lattice (a = 6.044, c = 4.870 Å), and is 7.1 Å thick, with its lowest 55% of atoms held and Al outermost. In rev-vdW-DF2 it had the lowest surface energy of 29 endings of 9 low-index faces that aren't polar, each in its smallest cell, at chemical potentials midway between those of the film's equilibria with its two neighbouring solids. In rev-vdW-DF2's tests of this slab with Cl, CO and an adatom, a finer k-mesh than the energies' moved an energy of adsorption by up to 0.07 eV (5.8%), a wider cell (where the site was the same) by 0.02 eV (1.8%), and more held layers by 0.10 eV (8.0%), where the percentages are of those energies' mean size. The film is taken to be this form of the crystal, though it may grow in another, or be amorphous.", "method": "Plane-wave PAW DFT in our DFT code. rev-vdW-DF2 made the structures and vibrations, from starts that learned potentials proposed, and r²SCAN+rVV10, optB88-vdW and RPBE are single points on those structures. optB88-vdW is close kin to rev-vdW-DF2, so their agreement shows little, and RPBE has no dispersion, so it binds large fragments too weakly. A star marks what is adsorbed. Each fragment is alone in its cell on a clean face, where a film that grows is crowded and rough. Energies are electronic, with no zero-point energy unless they say so. The slab is Al64Cu24, with its lowest 48 atoms held, in a cell of 1.46 nm² by 25 Å, with a dipole correction. Its k-mesh is 3×3 for structures and 3×3 for energies, which are extrapolated from a Gaussian smearing of 0.2 eV. Each energy had a search for lower electronic states. rev-vdW-DF2's also tested for a magnet, and the other methods have spin only where it found one. Wavenumbers are with the slab held still, so by the reduced mass the stretch of a bond to one of its atoms is too low, by up to about half where that atom is much the lighter. Reactants and products are each at their lowest found, and apart, from runs that aren't among those timed here. Atoms count as bonded within 1.22 times the sum of their covalent radii plus 0.1 Å, and hollows of different stacking aren't told apart.", "search": "The learned potential PET-MAD began 32 scans, and refined the lowest, which it also tried at 24 other places. Another learned potential climbed from 32 copies of the lowest tops. DFT tried 3 of the lowest paths, and a lower one may exist. Moves between sites and conformers are taken to be faster than the step. One calculator jumped between all these structures, which is the likely cause of any warning on its trajectory's energy.", "known_errors": ["Against 15 barriers of small molecules on Ru, Rh, Ir and NiAl, derived from measurements (three are those of functionals that match molecular beams, one of them RPBE), the mean absolute error was 0.41 eV (46% of the mean size) in rev-vdW-DF2, 0.50 (55%) in r²SCAN+rVV10, 0.35 (39%) in optB88-vdW and 0.16 (18%) in RPBE. On average rev-vdW-DF2 put the 7 from the gas 0.56 eV (77%) too low, the 5 splittings on the surface 0.29 eV (31%) too low and the 3 recombinations 0.28 eV (22%) too high. In rev-vdW-DF2, 29 differences between them of over 0.2 eV (0.87 on average) were 58% off, and 86% had the right sign. So rev-vdW-DF2 missed our pass mark (0.2 eV and 25%, with differences under 50% off and 85% right in sign). RPBE met it. Trends between faces are barely tested. No measured case had a halogen, a precursor or a large ligand, or was on Mo or a silicide.", "In all 26 whole reactions that were checked against tabulated enthalpies (of metal halides, carbonyls and RuO₄), all four methods put the way from the gaseous precursor to the film too far uphill, by a mean 1.6 to 1.9 eV a molecule (47% to 57% of the mean size). Their spread doesn't show this error, and how it's shared among the steps is unknown.", "A random 162 steps were searched again on PET-MAD alone, about three times as hard and from another seed. In rev-vdW-DF2 its top was over 0.1 eV lower (about 14% of a typical barrier) in 24, and that much higher in 11. Only 10 of the lower ones were converged saddles that lead to the products, and those were at most 0.5 eV lower.", "As a test of the program alone, VASP made r²SCAN+rVV10 single points on the same structures for 1099 steps of smaller fragments without spin. Its barriers differed from our DFT code's by a mean 0.004 eV (0.6% of their mean size), and by at most 0.03."], "outcome": "The top is a saddle that was converged on DFT's forces, with a negative curvature along its mode. DFT relaxations from its two sides gave the structures before and after it. Those could stop at 0.05 eV/Å, so either may be a shelf and no true minimum.", "top_above_the_reactants_eV": {"rev-vdW-DF2": 0.24, "r²SCAN+rVV10": 0.28, "optB88-vdW": 0.2, "RPBE": 0.16, "range": "0.12 eV, 55% of their mean size (0.08 eV without RPBE)"}, "reaction_energy_eV": {"rev-vdW-DF2": -0.78, "r²SCAN+rVV10": -0.97, "optB88-vdW": -0.84, "RPBE": -0.48, "range": "0.49 eV, 64% of their mean size (0.19 eV without RPBE)", "signs": "agree"}, "rates": {"about": "By transition-state theory, at kT/h over the highest in free energy of the top and the two sides, with no tunnelling, diffusion or count of equivalent paths. Where two fragments meet, a constant is per site, and is to be multiplied by both coverages. The adsorbate's atoms vibrate harmonically on a rigid slab, with imaginary modes and those under 50 cm⁻¹ raised to that, which understates the entropy of what is loosely bound.", "°C": [200, 300, 400], "forward": {"rev-vdW-DF2_zero_point_change_to_the_top_eV": 0.0, "rev-vdW-DF2_prefactor_over_the_top_at_300_°C_per_s": "3.5e+12", "log10_rate_constant_per_s": {"rev-vdW-DF2": [10.0, 10.5, 10.8], "r²SCAN+rVV10": [9.5, 10.1, 10.5], "optB88-vdW": [10.4, 10.8, 11.1], "RPBE": [10.8, 11.1, 11.3], "range": [1.3, 1.0, 0.8], "range_without_RPBE": [0.9, 0.7, 0.6]}}, "backward": {"rev-vdW-DF2_zero_point_change_to_the_top_eV": 0.02, "rev-vdW-DF2_prefactor_over_the_top_at_300_°C_per_s": "6.9e+13", "log10_rate_constant_per_s": {"rev-vdW-DF2": [2.7, 4.7, 6.1], "r²SCAN+rVV10": [0.3, 2.7, 4.4], "optB88-vdW": [2.5, 4.5, 5.9], "RPBE": [6.8, 8.0, 8.9], "range": [6.5, 5.3, 4.5], "range_without_RPBE": [2.4, 2.0, 1.7]}}}, "in_rev-vdW-DF2": {"apart": {"Cu(CH3C(O)CHC(CH2)O)*": "Cu to 4 Al and 1 Cu; C to 1 Al; O to 1 Al (×2)", "Cu*": "Cu to 4 Al and 2 Cu", "CH3C(O)CHC(CH2)O*": "C to 1 Al (×2); O to 1 Al; C to 2 Al; O to 2 Al"}, "along_the_path": {"before": {"eV_against_the_top_on_the_structures_mesh": -0.25, "parting_Cu1–O14_Å": 2.16, "bonded": "Cu to 4 Al and 1 Cu; C to 1 Al; O to 1 Al (×2)"}, "top": {"eV_against_the_top_on_the_structures_mesh": 0.0, "parting_Cu1–O14_Å": 2.97, "bonded": "Cu to 2 Al and 1 Cu; C to 1 Al; O to 1 Al (×2)"}, "after": {"eV_against_the_top_on_the_structures_mesh": -0.51, "parting_Cu1–O14_Å": 4.48, "bonded": "Cu to 4 Al and 2 Cu; C to 1 Al; O to 1 Al (×2)"}}, "at_the_top": {"bonds_to_the_slab_Å": {"Cu1–Al(s)": [2.36, 2.36], "Cu1–Cu(s)": [2.45], "C2–Al(s)": [2.14], "O6–Al(s)": [1.84], "O14–Al(s)": [1.82]}, "own_bonds_Å": {"C2–C5": 1.44, "C5–O6": 1.32, "C5–C7": 1.43, "C7–C9": 1.39, "C9–C10": 1.5, "C9–O14": 1.31}, "bader_charge_e": -2.44, "bader_charges_e": {"Cu1": -0.67, "C2": -0.51, "C5": 0.67, "O6": -1.35, "C7": -0.06, "C9": 0.69, "C10": 0.02, "O14": -1.36}, "work_function_eV": {"clean": 4.06, "with_it": 3.81}, "d_band_centre_of_the_bonded_atoms_when_clean_eV": -3.8, "largest_move_of_a_slab_atom_Å": 0.46, "wavenumbers_cm-1": "27i 57 75 119 125 143 149 161 180 212 250 321 325 395 463 515 550 640 684 713 772 889 927 956 1004 1015 1026 1175 1262 1343 1344 1403 1412 1414 1452 1522 2920 2982 2982 3048 3059 3094", "structure_Å": "Cu1 0.00 0.00 1.22; C2 5.27 4.91 2.36; H3 6.07 4.53 3.00; H4 5.18 6.00 2.42; C5 4.02 4.20 2.48; O6 2.93 4.69 1.93; C7 3.98 2.93 3.12; H8 4.80 2.70 3.80; C9 2.99 1.96 3.00; C10 2.98 0.76 3.89; H11 3.14 -0.15 3.27; H12 3.75 0.80 4.67; H13 1.99 0.65 4.35; O14 2.03 1.98 2.11; Cu(s) 0.95 0.48 -0.99; Al(s) -1.12 1.73 0.07; Al(s) 0.13 -2.05 0.05; Al(s) 5.86 4.56 0.34; Al(s) 2.86 5.47 0.26; Al(s) 1.87 2.44 0.35"}}, "doubts": ["Some of these results are doubtful; see the notes after them."], "notes_on_the_results": {"doubts": ["Cu* moves distant atoms of the slab by up to 0.63 Å, so its energy may include a change of the face itself."]}, "run_times": ["a search for a fragment's poses with the learned potential PET-MAD (102 atoms): 1,006 s on 16 vCPUs (AMD EPYC).", "a search for a step's saddles with the learned potential PET-MAD (102 atoms): 1,629 s on 16 vCPUs (AMD EPYC).", "rev-vdW-DF2 search for a saddle and its ends in our DFT code, with the learned potential PET-MAD choosing the steps (102 atoms): 989 s on 32 vCPUs (AMD EPYC).", "rev-vdW-DF2 relaxation of a slab in our DFT code (88 atoms): 45 s on 16 vCPUs (AMD EPYC).", "rev-vdW-DF2 single point on a slab in our DFT code, with a search for lower electronic states, 3 runs (88 to 102 atoms): 29 to 332 s each on 16 vCPUs (AMD EPYC).", "r²SCAN+rVV10 single point on a slab in our DFT code, with a search for lower electronic states, 2 runs (88 to 102 atoms): 112 to 171 s each on 16 vCPUs (AMD EPYC).", "optB88-vdW single point on a slab in our DFT code, with a search for lower electronic states, 2 runs (88 to 102 atoms): 32 to 65 s each on 16 vCPUs (AMD EPYC).", "RPBE single point on a slab in our DFT code, with a search for lower electronic states, 2 runs (88 to 102 atoms): 34 to 58 s each on 16 vCPUs (AMD EPYC).", "searches for saddles and their ends with a learned potential, and not DFT (102 atoms): 31 s on one shared H100.", "rev-vdW-DF2 force constants of an adsorbate by finite differences in our DFT code, 3 runs (102 atoms): 833 to 1,090 s each on 16 vCPUs (AMD EPYC)."]}